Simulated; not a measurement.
{"formula": "CsCu2I3", "space_group": "Cmcm", "property": "an insulator's optical gap, which is its quasiparticle gap less the exciton's binding", "method": {"name": "G₀W₀ with the Bethe–Salpeter equation, starting from the crystal as relaxed in r²SCAN+rVV10", "program": "dft", "as_run": ["Optical gap by G₀W₀ and the Bethe–Salpeter equation, in the DFT code, from r²SCAN's states on its structure from r²SCAN+rVV10. Spin–orbit coupling, phonons and the ions' screening are left out."], "by_quantity": ["optical gap: G₀W₀ and the Bethe–Salpeter equation, for the lowest exciton, which may be dark or indirect"], "in_general": "The lowest singlet exciton's binding energy is taken off G₀W₀'s gap from r²SCAN. Spin–orbit coupling, phonons and the ions' screening are left out. The result missed 45 measured optical gaps above 3 eV by 0.4 eV on average, against HSE06's 0.8. It averaged 0.3 eV too low above 5 eV. Those tests extrapolated the basis, where this calculation takes the DFT code's correction for it, and their errors needn't hold where compact d or f levels form a band edge. The DFT code calculates the quasiparticle levels and solves the equation. Our own scripts extrapolate both in k-points, apply the DFT code's correction for the incomplete basis, subtract the binding from the gap, and use the Wannier–Mott formula for an exciton that is too wide.", "caveats": ["No parameter was fitted to measurement, but r²SCAN is G₀W₀'s usual start here because it came nearest to measured gaps in tests, which may have included this crystal."]}, "notes": ["Optical gap by G₀W₀ and the Bethe–Salpeter equation, in the DFT code, from r²SCAN's states on its structure from r²SCAN+rVV10. Spin–orbit coupling, phonons and the ions' screening are left out."], "caution": "Some of these results are doubtful; see the notes after them.", "structure": {"cell": {"a": 10.077, "b": 13.066, "c": 6.178}, "sites": [["Cs", "4c", 0, 0.1625, 0.25], ["Cu", "8e", 0.3709, 0, 0], ["I", "4c", 0, 0.63, 0.25], ["I", "8g", 0.2219, 0.8846, 0.25]], "relaxed_in": "r²SCAN+rVV10", "starting_structure": "a measured one from the Crystallography Open Database"}, "values": {"optical_gap_by_G₀W₀_and_the_Bethe–Salpeter_equation_in_eV": 3.47, "energy_of_the_lowest_direct_exciton_by_G₀W₀_and_the_Bethe–Salpeter_equation_in_eV": 3.47, "excess_of_the_least_direct_gap_over_the_band_gap_by_G₀W₀_before_the_exciton_in_eV": 0, "binding_energy_of_the_exciton_that_the_optical_gap_counts_in_eV": 0.32, "band_gap_by_G₀W₀_before_the_exciton_in_eV": 3.79, "is_found_to_have_a_dark_or_weak_lowest_exciton_with_no_bright_line_within_0.4_eV_(counted_as_no_if_its_brightness_isn't_calculated)": false}, "notes_on_the_results": {"notes": ["Band gap by G₀W₀: 3.79 eV, direct, at Γ.", "On r²SCAN's bands, all moved by one shift, the equation binds the lowest singlet exciton by 0.34 eV below the least direct gap, with an electronic permittivity of 3.82 in the random-phase approximation, after numerical corrections to the 0.37 and 0.29 eV that meshes of 64 and 216 k-points give. On G₀W₀'s own levels, by a run on a coarse mesh, that becomes 0.32 eV.", "Whether the lowest singlet is bright is not settled, since a finer mesh or more bands may change the order of the lowest levels.", "Optical gap: 3.47 eV, with a numerical error of about 0.25 eV. That error's share from the basis isn't measured for this crystal, but is taken as 40% of G₀W₀'s correction for it, and at least 0.25 eV.", "The compact d levels of Cu converge very slowly with the basis in GW, so where they form a band edge, the gap rests on the DFT code's correction for that basis, and may be off by a few tenths of an eV. Spin–orbit coupling narrows r²SCAN's gap by 0.07 eV, which isn't included."], "on_the_method": {"caveats": ["The compact d levels of Cu converge very slowly with the basis in GW, so where they form a band edge, the gap rests on the DFT code's correction for that basis, and may be off by a few tenths of an eV."], "uncertainty_of_the_calculation": {"optical gap": "0.25 eV"}}}, "run_times": {"this_calculation": ["G₀W₀@r²SCAN quasiparticle energies with their ground state, 2 runs (12 atoms, 1,021 bands, 100 eV screening cutoff): 14 s (9 k-points) and 34 s (16 k-points) on 16 vCPUs.", "G₀W₀@r²SCAN quasiparticle energies without the basis correction, with their ground state (12 atoms, 16 k-points, 1,021 bands, 100 eV screening cutoff): 37 s on 16 vCPUs (Intel Xeon).", "G₀W₀@r²SCAN quasiparticle energies with the basis correction, with their ground state (12 atoms, 16 k-points, 614 bands, 100 eV screening cutoff): 34 s on 16 vCPUs (Intel Xeon).", "r²SCAN+rVV10 single point with band energies (12 atoms, 24 k-points, bands at 3 k-points): 11 s on 4 vCPUs (Intel Xeon 6975P-C).", "r²SCAN single point, 2 runs (12 atoms): 17 s (24 k-points) and 27 s (90 k-points) on 4 vCPUs (Intel Xeon).", "r²SCAN single point with band energies, 3 runs (12 atoms): from 17 s (24 k-points, bands at 9 k-points) to 34 s (90 k-points, bands at 11 k-points) on 4 vCPUs (Intel Xeon), summing to 74 s.", "r²SCAN single point with band energies (12 atoms, 90 k-points, bands at 53 k-points): 14 s on 16 vCPUs (AMD EPYC).", "r²SCAN DFPT permittivity and Born charges with their ground state (12 atoms, 54 k-points, 360-point k-mesh for the field's response in a reduced basis): 8.2 min on 16 vCPUs (AMD EPYC).", "BSE@r²SCAN singlet and triplet excitons with their ground state and RPA screening, 4 runs (12 atoms, 13 valence and 6 conduction bands, 327 empty bands in the screening, 50 eV screening cutoff): from 52 s (3×3×3 k-mesh) to 5.4 min (64 k-points) on 16 vCPUs (AMD EPYC), summing to 11 min.", "BSE@r²SCAN singlet and triplet excitons with their ground state and RPA screening (12 atoms, 216 k-points, 13 valence and 6 conduction bands, 327 empty bands in the screening, 50 eV screening cutoff): 62 min on 60 vCPUs (AMD EPYC).", "BSE@r²SCAN singlet and triplet excitons with their ground state and RPA screening (12 atoms, 3×3×3 k-mesh, 44 valence and 38 conduction bands, 1,066 empty bands in the screening, 110 eV screening cutoff): 7.7 min on 32 vCPUs (AMD EPYC).", "BSE@G₀W₀@r²SCAN singlet exciton with its quasiparticle energies and ground state (12 atoms, 64 k-points, 13 valence and 6 conduction bands, 923 empty bands in the screening, 100 eV screening cutoff): 58 min on 16 vCPUs (AMD EPYC).", "r²SCAN+SOC single point with band energies (12 atoms, 24 k-points, with a search for the band edges over many further k-points): 3 s on one H100 GPU.", "Together these used 88 vCPU-hours and 3 s of an H100."]}}